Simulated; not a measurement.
{"formula": "LiDyS2", "space_group": "R-3m", "property": "shifts of the vibrations at Γ with pressure", "method": {"name": "harmonic modes at Γ, from force constants by perturbation theory in r²SCAN, in cells with 2% less and more volume, with the shape and atoms relaxed", "program": "Our DFT code, with our own scripts for the modes and their slopes", "known_error": "In our tests on 14 insulators without moments, half of 62 measured slopes, all under 10 cm⁻¹ per GPa, were met within 0.4, and nine in ten within 1.1."}, "notes": ["A Grüneisen parameter is −d ln ν/d ln V, and a slope is that times the frequency over the bulk modulus, both at zero pressure and 0 K.", "In our tests, two codes' Grüneisen parameters differed by up to 0.15 for lines above 170 cm⁻¹, and mostly by up to 0.4 for those from 90 to 150, and none under 90 was compared. For a line near 90 cm⁻¹ that pressure softens fast, they were −5.9 and −4.4.", "Polar modes are taken at their transverse frequencies.", "Our tests of these vibrations against measurement had no crystal with a partly filled 4f shell in the core.", "The remaining notes are on the crystal's structure and ground state.", "Dy is calculated as trivalent, with its 4f electrons held in the core, so their moment and levels are left out. Its PAW file is pslibrary's, regenerated with an added f projector that was set by agreement with VASP.", "The gap in r²SCAN is usually too narrow, but the 4f levels that are left out, above all Pr's and Tb's, can really lie inside a wide gap, and make the real one narrower still."], "caution": "The crystal's structure or ground state is in some doubt; see the notes after the results.", "values": {"highest_mode_slope_cm-1_per_GPa": 6.2, "highest_mode_gruneisen_parameter": 1.07, "least_gruneisen_parameter_of_modes_from_50_cm-1": 0.91, "modes": [{"frequency_cm-1": 138, "symmetry": "Eu", "allowed_in": "infrared", "gruneisen_parameter": 4.6, "slope_cm-1_per_GPa": 12.6, "kinetic_energy_and_motion": "Li 82%"}, {"frequency_cm-1": 181, "symmetry": "Eu", "allowed_in": "infrared", "gruneisen_parameter": 2.57, "slope_cm-1_per_GPa": 9.2, "kinetic_energy_and_motion": "S 66%, Dy 19%, Li 15%; stretches Dy–S"}, {"frequency_cm-1": 191, "symmetry": "A2u", "allowed_in": "infrared", "gruneisen_parameter": 3.0, "slope_cm-1_per_GPa": 11.3, "kinetic_energy_and_motion": "S 54%, Li 34%"}, {"frequency_cm-1": 220, "symmetry": "Eg", "allowed_in": "Raman", "gruneisen_parameter": 1.13, "slope_cm-1_per_GPa": 4.9, "kinetic_energy_and_motion": "S 100%; stretches Dy–S"}, {"frequency_cm-1": 288, "symmetry": "A1g", "allowed_in": "Raman", "gruneisen_parameter": 0.91, "slope_cm-1_per_GPa": 5.2, "kinetic_energy_and_motion": "S 100%"}, {"frequency_cm-1": 289, "symmetry": "A2u", "allowed_in": "infrared", "gruneisen_parameter": 1.07, "slope_cm-1_per_GPa": 6.2, "kinetic_energy_and_motion": "Li 63%, Dy 19%, S 18%"}], "bulk_modulus_GPa": 51, "percent_change_of_axes_for_1_percent_of_volume": {"a": 0.25, "c": 0.49}}, "structure": {"cell": {"a": 3.903, "c": 18.51}, "sites": [["Li", "3a", 0, 0, 0], ["Dy", "3b", 0, 0, 0.5], ["S", "6c", 0, 0, 0.2498]], "relaxed_in": "r²SCAN", "starting_structure": "a calculated one from the Materials Project"}, "ground_state": {"method": "r²SCAN", "program": "our DFT code", "energy_above_hull_meV_per_atom": 0, "magnetic_order_without_4f_moments": "none"}, "notes_on_the_results": {"notes": ["A separate calculation of its harmonic spectrum, by frozen waves, found no imaginary mode at its own wavevectors.", "The remaining notes are on the crystal's structure and ground state.", "Only estimates put some other structures of this formula higher, so one may still be lower. They rest partly on a stored DFT result in VASP's r²SCAN, shifted by a fit to the scale of our DFT code's r²SCAN, and partly on a structure that a learned potential relaxed, and DFT didn't."]}, "run_times": {"this_property": ["Our DFT code, r²SCAN relaxation in a fixed cell, 5 runs (4 atoms, 500 k-points): from 6 s (1 step) to 11 s (3 steps) on 4 vCPUs (AMD EPYC), summing to 41 s.", "Our DFT code, r²SCAN DFPT Γ-point phonons with their ground state, 3 runs (4 atoms, 108 k-points): 43 to 56 s each on 4 vCPUs (Intel Xeon), summing to 2.5 min.", "Together these used 13 vCPU-minutes."]}}